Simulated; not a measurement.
{"formula": "Na6BrCl5", "space_group": "C2/m", "property": "effective masses", "method": {"name": "r²SCAN without spin–orbit coupling or phonons, as the bare bands' conductivity masses, averaged over each edge's carriers at 300 K", "program": "The DFT code and BoltzTraP2 26.3.1", "known_error": "We have no test on bands as narrow as its holes', whose masses depend strongly on the functional, and whose real carriers often hop as small polarons, while in our tests the electrons' masses of 12 semiconductors were 8% off HSE06's."}, "notes": ["A carrier's mass is the harmonic mean over directions.", "The distance to the next band is the least at one k-point, among the states within 0.1 eV of the edge.", "The remaining notes are on the crystal's structure and ground state.", "The gap of a halide in r²SCAN is typically 25 to 35% too narrow, by our tests."], "structure": {"cell": {"a": 6.943, "b": 12.023, "c": 6.94, "beta": 109.48}, "sites": [["Na", "4i", 0.257, 0, 0.7449], ["Na", "8j", 0.2443, 0.3289, 0.7464], ["Br", "2a", 0, 0, 0], ["Cl", "2d", 0, 0.5, 0.5], ["Cl", "4g", 0, 0.3334, 0], ["Cl", "4h", 0, 0.1662, 0.5]], "relaxed_in": "r²SCAN", "starting_structure": "a calculated one from the Alexandria database"}, "values": {"electron_mass_mₑ": 0.4, "electron_density_of_states_mass_mₑ": 0.39, "effective_density_of_conduction_states_at_300_K_per_cm3": 6.2e+18, "conduction_bottom_at": "Γ", "distance_to_the_next_conduction_band_eV": 1.86, "hole_mass_mₑ": 4.2, "hole_masses_by_direction_mₑ": {"at 19° from the normal to the bc plane": 2.6, "at 19° from c": 5.4, "along b": 7.0}, "hole_density_of_states_mass_mₑ": 6.8, "effective_density_of_valence_states_at_300_K_per_cm3": 4.5e+20, "valence_top_at": "Γ", "distance_to_the_next_valence_band_eV": 0.0}, "ground_state": {"method": "r²SCAN", "program": "dft", "energy_above_hull_meV_per_atom": 4, "magnetic_order": "none"}, "run_times": {"this_property": ["r²SCAN single point with band energies, 5 runs (12 atoms, 36 k-points): from 4 s (bands at 64 k-points) to 26 s (bands at 320 k-points) on 16 vCPUs, summing to 69 s.", "r²SCAN single point with band energies (12 atoms, 36 k-points, bands at 42 k-points): 11 s on 4 vCPUs (AMD EPYC).", "BoltzTraP2, band interpolation and Boltzmann transport (12 atoms, 6 bands, 624 irreducible k-points): 22 s on 4 vCPUs (Intel Xeon).", "Together these used 21 vCPU-minutes."]}}